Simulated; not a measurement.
{"formula": "AgCr(SeO3)2", "space_group": "Pna2_1", "property": "effective masses", "method": {"name": "r²SCAN+U without spin–orbit coupling or phonons, as the bare bands' conductivity masses, averaged over each edge's carriers at 300 K", "program": "The DFT code and BoltzTraP2 26.3.1"}, "notes": ["A carrier's mass is the harmonic mean over directions.", "The distance to the next band is the least at one k-point, among the states within 0.1 eV of the edge.", "The moments are held in their order, which a real crystal may have lost at 300 K. Another order, even of nearly the same energy, can halve or double a heavy mass.", "Values are capped at 50 mₑ. A heavier mass is only rough, and the interpolation's noise can make it far too light.", "These masses can depend strongly on the U, and with the same U two codes differed by a quarter in one of our tests. Real carriers in such a crystal may hop as small polarons, which are left out.", "Coordinates of k are in the reciprocal axes of the conventional cell.", "The remaining notes are on the crystal's structure and ground state.", "In our tests on oxides, the gap in r²SCAN with a U missed measured ones by 0.5 eV on average, and was about as often too wide as too narrow.", "r²SCAN+U can choose the wrong magnetic order, or give one to a crystal that really has none."], "caution": "Some of these results are doubtful; see the notes after them.", "values": {"electron_mass_mₑ": 1.1, "electron_masses_by_direction_mₑ": {"along c": 0.87, "along b": 0.91, "along a": 1.6}, "electron_density_of_states_mass_mₑ": 0.97, "effective_density_of_conduction_states_at_300_K_per_cm3": 2.4e+19, "conduction_bottom_at": "Γ", "distance_to_the_next_conduction_band_of_its_spin_eV": 0.35, "hole_mass_mₑ": 4.3, "hole_masses_by_direction_mₑ": {"along c": 2.7, "along b": 3.2, "along a": "over 50"}, "hole_density_of_states_mass_mₑ": 3.7, "effective_density_of_valence_states_at_300_K_per_cm3": 1.8e+20, "valence_top_at": "zone-boundary point k = (0.5, 0, 0)", "distance_to_the_next_valence_band_of_its_spin_eV": 0.06}, "structure": {"cell": {"a": 13.837, "b": 5.229, "c": 7.608}, "sites": [["Ag", "4a", 0.1204, 0.1225, 0], ["Cr", "4a", 0.126, 0.792, 0.4876], ["Se", "4a", 0.0296, 0.305, 0.6732], ["Se", "4a", 0.2197, 0.2737, 0.3044], ["O", "4a", 0.0122, 0.5817, 0.5578], ["O", "4a", 0.0379, 0.0922, 0.5017], ["O", "4a", 0.0866, 0.7577, 0.2348], ["O", "4a", 0.1647, 0.8361, 0.7392], ["O", "4a", 0.2132, 0.4893, 0.4759], ["O", "4a", 0.2386, -0.0021, 0.4162]], "relaxed_in": "r²SCAN+U (U = 1 eV on Cr)", "starting_structure": "a guess, made by putting other elements into another crystal's structure, and relaxing or resizing it with learned potentials"}, "ground_state": {"method": "r²SCAN+U", "program": "dft", "energy_above_hull_meV_per_atom": 0, "magnetic_order": "antiferromagnetic", "kind_of_order_is_decided_in_this_method": false}, "notes_on_the_results": {"notes": ["The valence band comes within 0.02 eV of its top at Γ too.", "Holes, whose edge lies at the zone-boundary point k = (0.5, 0, 0): 2.66 mₑ along c, 3.20 along b and 76 along a, with a harmonic mean of 4.27. Their band comes within 0.02 eV of that edge at Γ, where the gap counts as direct. Their density-of-states mass, with all bands and valleys, is 3.69 mₑ. At the edge's own wavevector, the next band of its spin lies 0.34 eV lower. Among the states within 0.1 eV of the edge, that vertical distance falls to about 0.06 eV.", "The remaining notes are on the crystal's structure and ground state.", "The magnetic order is undecided, since the lowest states are too close to rank with confidence.", "The gap depends on the order: in r²SCAN+U and on the same k-points, another state, with a net moment of 3.0 μB per formula unit, has a gap that is 0.31 eV narrower."], "on_the_method": {"known_error": "We have no test on magnets or on bands as narrow as its holes', whose masses depend strongly on the functional and the U, and whose real carriers often hop as small polarons."}}, "run_times": {"this_property": ["r²SCAN+U single point with band energies, 7 runs (40 atoms, 80 k-points, spin-polarised): from 3.0 min (bands at 39 k-points) to 11 min (bands at 211 k-points) on 16 vCPUs (Intel Xeon), summing to 60 min.", "BoltzTraP2, band interpolation and Boltzmann transport (40 atoms, 18 bands, 453 irreducible k-points): 5 s on 4 vCPUs (AMD EPYC).", "Together these used 16 vCPU-hours."]}}